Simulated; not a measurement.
{"material": "amorphous SiO₂/largely crystalline HfO₂ with an oxide layer of 75% Al and 25% Sr", "family": "dipole layers between amorphous silica and largely crystalline hafnia", "design": {"dopant": "Al", "codopant": "Sr", "share": 25}, "added_cations_1e14_per_cm2": {"Al": 5.44, "Sr": 1.81}, "method": "Learned potentials made this structure. NEP89 quenched the two films, and PET-MAD relaxed them, and then, with every mass set to 25 u, melted the middle of the stack at 5000 K, held it at 3200 K for 4.5 ps, cooled it to 1400 K in 9 ps and then to 100 K, and relaxed it. r²SCAN at 500 eV (PAW, Γ point, dipole correction) then relaxed it for up to 12 steps, towards 0.12 eV/Å. Atoms tagged 0 stayed where the potentials put them, and those tagged 2 moved as one body. The undoped stacks' and crystalline oxides' values were calculated beforehand in the DFT code, with the same PAW files. A threshold shift is the vacuum step of a blank, which is the same stack with a layer of HfO₂, less this stack's.", "check_against_measurements": "This method missed its check: for six elements, differences between mean shifts were 0.32 V off, where 0.25 was allowed and predicting no change gives 0.44. That supports a large change's direction, and not its size. The other quantities are unchecked. Measured with Al alone, in other stacks: +40 mV for each 10¹⁴/cm² (Suarez-Segovia et al., IEEE Electron Device Letters), and +0.12 V for 0.56 nm of its oxide (Zheng et al., IEEE Transactions on Electron Devices, 2022). Measured with Sr alone, in other stacks: the most negative of five caps of unknown dose (Kirsch et al., Applied Physics Letters, 2008), whose shifts were 0.25 to 0.6 V in size (Sivasubramani et al., VLSI Symposium 2007).", "limits": "There is no silicon channel, gate metal or fixed charge, and the layer was put at the interface by hand. The potentials have no explicit long-range electrostatics. PET-MAD's energies favour large dipoles more than r²SCAN's do, so it probably exaggerates differences between layers. The slab's free faces can set its gap. The melt's height is fixed by an assumed volume for each oxide, which the added thickness mostly repeats.", "note": "This is one small glass. Its step scatters from glass to glass by 0.6 to 1.2 V, depending on the layer, so only the mean of many is a prediction. A state's shares are as the DFT code divides it among the atoms, and another division would give other shares.", "zero_of_the_shifts": "The blank only adds HfO₂ to HfO₂, which should shift nothing, yet its vacuum step lies 0.26 ± 0.05 V from that of the stack with no layer, for an unknown cause. So the zero of these shifts is unsure by about that much, and those from the blank were mostly more negative than the measured ones. This layer's mean shift is negative from the blank and positive from the stack with no layer, so the calculation doesn't show which way it moves a threshold.", "threshold_shift_of_all_cells_V": {"mean": -0.218, "standard_error": 0.081, "cells": 128, "mean_from_the_stack_with_no_layer": 0.046}, "r2SCAN": {"vacuum_step_hafnia_less_silica_eV": -1.939, "slab_gap_eV": 2.765, "highest_filled_state_shares": {"O": 0.94, "Si": 0.06, "Hf": 0.0, "Sr": 0.0, "Al": 0.0}, "lowest_empty_state_shares": {"O": 0.4, "Si": 0.0, "Hf": 0.6, "Sr": 0.0, "Al": 0.0}, "threshold_shift_V": 0.885, "largest_force_left_eV_per_angstrom": 0.081, "dopants": {"Al": {"effective_coordination_number": 4.2, "oxygen_bond_angstrom": 1.8, "share_of_its_oxygens_on_Si": 0.55, "share_of_its_oxygens_on_Hf": 0.4}, "Sr": {"effective_coordination_number": 5.8, "oxygen_bond_angstrom": 2.622, "share_of_its_oxygens_on_Si": 0.86, "share_of_its_oxygens_on_Hf": 0.21}}, "Si_O_Si_bridges": 41, "oxygens_on_one_Si": 14, "O_O_bonds": 0}, "structure_from_the_learned_potentials": {"cell_angstrom": [10.5, 10.5, 29.0], "elements": "O Si O O O Si Si Si Si O O Si O O Si O O Si O O O Si O O O O O Si Si Si O O O O O Si O Si O Si O O O Si Si O O O Si Si O O Si O Si O O O O O O Si O O Si O O O O O O Si Hf O O Hf O Hf O Hf O O Hf O Hf O O O O O Hf Hf Hf O O Hf O O O Hf O Hf O Hf O O O O Hf Hf Hf Hf O Hf O O O Hf O O O O O Hf O Hf O O O O Hf O O O O Hf O O O O O Hf O O Sr O O O O Al Al O O O O Al O Al Al Al O O Sr", "tags": "0001011010000111101011011110001101000101110000011001111010000110010101112222112111222211111122212211222211112211122221122121221111122111212222111111111111111111111", "positions_angstrom": [[9.705, 2.914, 5.543], [5.353, 4.503, 6.954], [2.316, 9.972, 6.068], [7.737, 4.079, 11.343], [0.91, 6.389, 7.884], [9.649, 5.519, 13.347], [3.037, 8.21, 13.5], [0.956, 6.766, 6.284], [4.136, 3.808, 9.645], [6.154, 0.969, 8.149], [7.594, 1.298, 5.981], [10.492, 2.656, 8.693], [0.578, 3.699, 7.598], [8.526, 8.365, 10.428], [3.589, 10.305, 11.539], [2.72, 4.74, 9.671], [1.447, 7.007, 10.354], [9.18, 1.547, 6.32], [4.925, 0.197, 10.691], [6.654, 5.392, 6.574], [9.836, 3.1, 15.912], [0.836, 7.34, 11.797], [1.204, 1.643, 9.071], [8.739, 1.912, 12.288], [10.054, 6.425, 12.089], [3.818, 8.832, 12.217], [9.999, 4.049, 12.708], [7.882, 5.614, 7.58], [3.874, 9.891, 6.604], [2.011, 6.292, 9.069], [0.309, 8.822, 11.884], [6.143, 8.912, 9.255], [5.508, 2.968, 6.437], [4.063, 4.664, 15.162], [10.183, 0.298, 5.97], [0.75, 9.684, 6.533], [4.953, 0.424, 5.902], [7.214, 7.82, 9.562], [9.308, 1.839, 7.918], [3.763, 3.288, 16.02], [2.276, 10.277, 10.547], [5.312, 4.11, 10.848], [0.666, 5.363, 5.461], [6.073, 1.426, 6.584], [3.725, 6.947, 6.767], [9.153, 5.271, 6.735], [5.13, 4.514, 8.575], [3.665, 0.908, 12.747], [9.139, 3.255, 11.535], [10.303, 4.247, 6.277], [4.221, 5.457, 6.309], [9.961, 3.239, 10.135], [1.008, 0.101, 9.534], [8.605, 9.865, 12.601], [6.782, 4.832, 10.209], [3.804, 10.355, 8.168], [10.076, 0.05, 10.322], [2.442, 7.147, 5.831], [4.506, 8.368, 6.53], [0.769, 9.697, 8.166], [0.193, 8.203, 6.067], [7.503, 5.571, 15.369], [2.203, 9.541, 14.023], [7.91, 7.113, 8.23], [4.909, 0.551, 9.118], [2.011, 7.058, 12.893], [7.689, 4.542, 8.801], [4.126, 2.208, 9.4], [3.37, 6.848, 8.363], [8.183, 5.863, 13.896], [6.676, 6.426, 10.383], [9.383, 9.411, 11.285], [0.791, 6.485, 23.1], [0.783, 2.483, 21.532], [0.791, 5.008, 21.716], [4.289, 1.231, 23.113], [0.029, 8.292, 15.536], [2.703, 10.192, 18.041], [2.541, 5.334, 23.532], [0.672, 2.199, 19.441], [2.108, 0.266, 16.089], [2.434, 1.151, 19.393], [6.038, 3.894, 22.006], [6.041, 0.083, 23.539], [0.787, 1.228, 23.112], [7.787, 10.262, 21.718], [6.09, 1.054, 19.714], [2.743, 3.674, 19.81], [2.563, 8.863, 19.771], [4.203, 2.021, 15.112], [8.035, 2.45, 16.094], [4.381, 2.359, 19.37], [7.79, 6.484, 23.103], [4.286, 7.732, 21.525], [0.789, 10.263, 21.711], [9.521, 4.791, 18.128], [2.538, 2.525, 23.487], [7.784, 2.484, 21.527], [0.28, 1.248, 17.592], [9.486, 10.203, 18.252], [6.042, 7.774, 23.48], [7.788, 1.233, 23.111], [4.29, 10.259, 21.724], [2.539, 3.892, 22.011], [9.415, 3.628, 19.907], [3.832, 7.486, 14.667], [4.429, 0.901, 17.842], [7.781, 8.96, 17.964], [6.039, 9.146, 22.008], [9.538, 9.149, 21.997], [6.039, 10.182, 18.288], [2.494, 4.853, 18.123], [7.891, 3.626, 17.855], [4.29, 6.479, 23.108], [2.533, 7.777, 23.478], [9.532, 2.528, 23.489], [7.785, 7.734, 21.518], [0.808, 7.613, 19.343], [0.748, 6.203, 17.477], [9.54, 5.339, 23.53], [4.288, 5.008, 21.717], [0.229, 5.658, 14.554], [9.54, 7.779, 23.468], [4.292, 7.409, 19.25], [4.286, 2.48, 21.527], [2.538, 9.145, 22.003], [2.451, 6.341, 19.529], [0.73, 3.819, 18.29], [9.386, 6.402, 19.301], [6.004, 8.916, 19.887], [7.668, 7.551, 19.454], [9.54, 0.084, 23.528], [6.039, 5.333, 23.531], [9.579, 8.883, 19.867], [4.371, 8.923, 17.868], [7.68, 2.38, 19.462], [2.534, 0.082, 23.531], [6.073, 6.474, 19.184], [7.789, 5.011, 21.715], [0.791, 7.733, 21.514], [6.036, 2.525, 23.482], [9.537, 3.896, 22.012], [6.002, 3.542, 19.891], [0.786, 9.149, 17.994], [1.982, 4.254, 13.637], [4.215, 3.542, 17.6], [7.715, 1.005, 17.651], [9.435, 1.057, 19.716], [8.776, 5.922, 16.434], [2.898, 0.911, 14.374], [10.408, 6.67, 15.96], [10.104, 0.505, 14.95], [3.822, 6.306, 17.409], [2.135, 3.378, 16.286], [7.082, 3.998, 15.271], [0.828, 9.733, 15.162], [1.554, 2.014, 14.223], [8.874, 0.72, 13.623], [0.751, 1.978, 15.865], [4.531, 6.31, 15.765], [6.258, 6.477, 15.731], [7.49, 1.285, 14.572], [5.98, 2.317, 12.939]]}, "structure_after_r2SCAN": {"cell_angstrom": [10.5, 10.5, 29.0], "elements": "O Si O O O Si Si Si Si O O Si O O Si O O Si O O O Si O O O O O Si Si Si O O O O O Si O Si O Si O O O Si Si O O O Si Si O O Si O Si O O O O O O Si O O Si O O O O O O Si Hf O O Hf O Hf O Hf O O Hf O Hf O O O O O Hf Hf Hf O O Hf O O O Hf O Hf O Hf O O O O Hf Hf Hf Hf O Hf O O O Hf O O O O O Hf O Hf O O O O Hf O O O O Hf O O O O O Hf O O Sr O O O O Al Al O O O O Al O Al Al Al O O Sr", "tags": "0001011010000111101011011110001101000101110000011001111010000110010101112222112111222211111122212211222211112211122221122121221111122111212222111111111111111111111", "positions_angstrom": [[9.705, 2.914, 5.543], [5.353, 4.503, 6.954], [2.316, 9.972, 6.068], [7.561, 4.055, 11.242], [0.91, 6.389, 7.884], [9.428, 5.512, 13.167], [2.828, 8.282, 13.431], [0.956, 6.766, 6.284], [4.072, 3.814, 9.614], [6.154, 0.969, 8.149], [7.594, 1.298, 5.981], [10.492, 2.656, 8.693], [0.578, 3.699, 7.598], [8.445, 8.34, 10.363], [3.494, 10.313, 11.495], [2.66, 4.732, 9.629], [1.465, 7.064, 10.321], [9.18, 1.547, 6.32], [4.868, 0.24, 10.708], [6.654, 5.392, 6.574], [9.46, 3.144, 15.706], [0.721, 7.317, 11.711], [1.204, 1.643, 9.071], [8.496, 1.847, 12.078], [10.009, 6.277, 11.868], [3.716, 8.857, 12.199], [9.71, 3.981, 12.672], [7.882, 5.614, 7.58], [3.874, 9.891, 6.604], [2.011, 6.292, 9.069], [0.14, 8.768, 11.861], [6.074, 8.958, 9.215], [5.508, 2.968, 6.437], [3.705, 4.742, 14.984], [10.183, 0.298, 5.97], [0.75, 9.684, 6.533], [4.953, 0.424, 5.902], [7.125, 7.84, 9.499], [9.308, 1.839, 7.918], [3.387, 3.367, 15.833], [2.2, 10.234, 10.51], [5.163, 4.165, 10.841], [0.666, 5.363, 5.461], [6.073, 1.426, 6.584], [3.725, 6.947, 6.767], [9.153, 5.271, 6.735], [5.13, 4.514, 8.575], [3.479, 0.954, 12.656], [8.95, 3.22, 11.424], [10.303, 4.247, 6.277], [4.221, 5.457, 6.309], [9.911, 3.24, 10.113], [0.948, 0.1, 9.518], [8.431, 9.821, 12.507], [6.646, 4.854, 10.112], [3.804, 10.355, 8.168], [10.011, 0.044, 10.292], [2.442, 7.147, 5.831], [4.506, 8.368, 6.53], [0.769, 9.697, 8.166], [0.193, 8.203, 6.067], [7.205, 5.641, 15.059], [1.94, 9.611, 13.85], [7.91, 7.113, 8.23], [4.909, 0.551, 9.118], [1.861, 7.076, 12.851], [7.689, 4.542, 8.801], [4.106, 2.219, 9.376], [3.37, 6.848, 8.363], [7.958, 5.978, 13.627], [6.538, 6.447, 10.289], [9.263, 9.404, 11.215], [0.346, 6.528, 22.846], [0.338, 2.526, 21.278], [0.346, 5.052, 21.462], [3.844, 1.274, 22.859], [-0.272, 8.327, 15.259], [2.277, 10.259, 17.833], [2.096, 5.378, 23.278], [0.243, 2.266, 19.186], [1.738, 0.338, 15.891], [2.003, 1.213, 19.181], [5.593, 3.938, 21.752], [5.596, 0.126, 23.285], [0.342, 1.271, 22.858], [7.342, 10.305, 21.464], [5.676, 1.106, 19.461], [2.303, 3.728, 19.577], [2.119, 8.923, 19.533], [3.862, 2.09, 14.977], [7.657, 2.524, 15.836], [3.948, 2.408, 19.136], [7.344, 6.527, 22.849], [3.84, 7.775, 21.271], [0.344, 10.306, 21.457], [9.103, 4.847, 17.868], [2.093, 2.568, 23.233], [7.339, 2.528, 21.273], [-0.106, 1.314, 17.373], [9.058, 10.278, 18.005], [5.596, 7.818, 23.226], [7.343, 1.276, 22.857], [3.845, 10.303, 21.47], [2.094, 3.936, 21.757], [8.974, 3.692, 19.648], [3.576, 7.65, 14.667], [3.992, 0.965, 17.629], [7.356, 9.032, 17.71], [5.594, 9.189, 21.754], [9.093, 9.192, 21.743], [5.611, 10.245, 18.033], [2.081, 4.927, 17.912], [7.467, 3.7, 17.586], [3.844, 6.522, 22.854], [2.088, 7.82, 23.224], [9.086, 2.572, 23.235], [7.34, 7.777, 21.264], [0.376, 7.669, 19.085], [0.368, 6.29, 17.272], [9.095, 5.383, 23.276], [3.843, 5.051, 21.463], [-0.019, 5.668, 14.391], [9.094, 7.823, 23.214], [3.875, 7.471, 19.014], [3.84, 2.524, 21.273], [2.092, 9.189, 21.749], [2.028, 6.407, 19.315], [0.315, 3.897, 18.054], [8.947, 6.468, 19.029], [5.572, 8.979, 19.636], [7.243, 7.621, 19.196], [9.095, 0.128, 23.274], [5.594, 5.376, 23.277], [9.14, 8.947, 19.612], [3.939, 8.988, 17.638], [7.246, 2.448, 19.198], [2.089, 0.126, 23.277], [5.658, 6.539, 18.953], [7.343, 5.055, 21.461], [0.346, 7.777, 21.26], [5.591, 2.569, 23.228], [9.092, 3.94, 21.758], [5.573, 3.594, 19.645], [0.351, 9.207, 17.743], [1.732, 4.274, 13.392], [3.816, 3.618, 17.41], [7.304, 1.081, 17.398], [9.002, 1.12, 19.473], [8.443, 5.973, 16.161], [2.602, 0.976, 14.217], [10.083, 6.725, 15.728], [9.789, 0.561, 14.788], [3.468, 6.345, 17.231], [1.755, 3.444, 16.066], [6.793, 4.071, 14.927], [0.511, 9.782, 14.938], [1.244, 2.052, 14.001], [8.581, 0.725, 13.458], [0.386, 2.029, 15.622], [4.228, 6.351, 15.614], [5.951, 6.51, 15.472], [7.173, 1.308, 14.345], [5.758, 2.298, 12.61]]}, "run_times": ["melt and quench of 2 cells with the learned potential PET-MAD, 64 runs (163 atoms): 3,071 to 5,896 s each on 4 vCPUs (AMD EPYC, Intel Xeon).", "r²SCAN relaxation, 128 runs (163 atoms): 116 to 960 s each on 16 vCPUs (AMD EPYC, Intel Xeon).", "HSE06 single point, 4 runs (163 atoms): 497 to 855 s each on 16 vCPUs (AMD EPYC, Intel Xeon)."]}